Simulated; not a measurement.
{"formula": "Sr3Pd2Sb4", "space_group": "C2/m", "property": "Bader charges", "method": {"name": "r²SCAN+rVV10, with Bader's analysis of the density", "program": "our DFT code", "known_error": "In our tests on over 100 crystals, our DFT code's and VASP's mean charges of an element differed by 0.01 e in the median, and by about 0.3 e at most, in perchlorates, where our DFT code's match a calculation with all the electrons."}, "notes": ["A Bader charge is not an oxidation state: in a salt it's usually smaller, and in an alloy it also counts how the atoms share the space.", "Our own script averages the atoms' charges, and gives any maximum of the density on a bond between two like atoms of a non-metal or metalloid to those atoms.", "Electrons between the atoms, as in an electride, count as an atom's unless the density has a maximum there.", "The values leave out spin–orbit coupling."], "values": {"mean_charges_e": {"Sr": 1.43, "Pd": -0.81, "Sb": -0.67}, "mean_basin_volumes_Å3": {"Sr": 20.2, "Pd": 27.2, "Sb": 35.1}}, "structure": {"cell": {"a": 12.016, "b": 4.776, "c": 9.052, "beta": 100.66}, "sites": [["Sr", "2a", 0, 0, 0], ["Sr", "4i", 0.3417, 0, 0.3402], ["Pd", "4i", 0.3943, 0, 0.7138], ["Sb", "4i", 0.0641, 0, 0.3801], ["Sb", "4i", 0.2816, 0, 0.9296]], "relaxed_in": "r²SCAN+rVV10", "starting_structure": "a calculated one from the Alexandria database"}, "ground_state": {"method": "r²SCAN+rVV10", "program": "our DFT code", "energy_above_hull_meV_per_atom": 36, "magnetic_order": "none"}, "run_times": {"this_property": ["Our DFT code, r²SCAN+rVV10 single point with Bader charges (9 atoms, 384 k-points): 19 s on 16 vCPUs (AMD EPYC)."]}}